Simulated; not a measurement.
{"formula": "RbSCN", "space_group": "Pnma", "property": "relaxed structure and formation energy", "method": {"name": "r²SCAN+rVV10", "program": "dft"}, "notes": ["The hull is built from a list of measured and predicted phases of these elements, in the same method. Most of those were relaxed by a learned potential and then loosely by DFT, which in a few left the potential's cell as it was.", "Our list of phases has no other structure of this formula, so none was compared.", "The gap in r²SCAN+rVV10 is typically 20 to 30% too narrow, by our tests."], "structure": {"cell": {"a": 16.014, "b": 4.728, "c": 5.887}, "sites": [["Rb", "4c", 0.1068, 0.25, 0.1136], ["C", "4c", 0.3764, 0.25, 0.1625], ["N", "4c", 0.4248, 0.25, 0.3135], ["S", "4c", 0.3097, 0.25, 0.9528]], "relaxed_in": "r²SCAN+rVV10", "before_relaxation": {"source": "a calculated one, made by putting other elements into a structure from the Materials Project or the Crystallography Open Database and relaxing it with the learned potential PET-OMat", "space_group": "Pnma", "cell": {"a": 15.818, "b": 4.917, "c": 6.35}, "sites": [["Rb", "4c", 0.1095, 0.25, 0.1288], ["C", "4c", 0.3785, 0.25, 0.1898], ["N", "4c", 0.4201, 0.25, 0.3462], ["S", "4c", 0.3208, 0.25, 0.9761]]}}, "values": {"formation_energy_eV_per_atom": -0.502, "energy_above_hull_meV_per_atom": 62, "cohesive_energy_eV_per_atom": 4.6, "band_gap_eV": 4.45, "gap_is_direct": false, "least_direct_gap_eV": 4.5, "density_g_per_cm3": 2.14, "volume_Å3_per_atom": 27.86, "magnetic_order": "none", "dimensions_of_bonding": 3, "is_polar": false, "nearest_neighbours_Å": {"C–N": 1.18, "C–S": 1.63, "Rb–N": 2.94}, "neighbours": {"Rb": "3 N (1 at 2.94 and 2 at 2.99 Å) and 3 S (2 at 3.37 and 1 at 3.39 Å) [RbN₃S₃ octahedron, angles 78 to 108°]", "C": "1 N at 1.18 Å and 1 S at 1.63 Å (N–C–S 180°)", "N": "1 C at 1.18 Å and 3 Rb (1 at 2.94 and 2 at 2.99 Å)", "S": "1 C at 1.63 Å and 3 Rb (2 at 3.37 and 1 at 3.39 Å)"}, "shortest_distances_of_other_pairs_Å": {"Rb–C": 3.57}, "lowest_mixture_of_other_formulas": [{"formula": "Rb2S2", "space_group": "P-62m", "share_of_atoms": 0.5, "formation_energy_eV_per_atom": -1.103, "structure_is_from": "the Materials Project"}, {"formula": "N2", "space_group": "P4_2/mnm", "share_of_atoms": 0.25, "formation_energy_eV_per_atom": -0.047, "structure_is_from": "the Materials Project"}, {"formula": "C", "share_of_atoms": 0.25}], "energy_above_that_mixture_meV_per_atom": 62}, "measured": ["Measured on RbCNS (Pbcm): formation enthalpy -54 kcal/mol (thiocyanate).", "Measured on RbCNS (Pbcm): formation enthalpy -0.585 eV/atom (thiocyanate).", "Measured on RbSCN (Pbcm): formation enthalpy -226 kJ/mol (298 K)."], "notes_on_the_results": {"notes": ["DFT reaches this structure both by itself and after a learned potential has taken the relaxation's first steps. No distortion of lower symmetry was looked for, except any that an order of spins or orbitals brings, so the crystal may be unstable against one.", "The formation energy is relative to bcc Rb, graphite, N₂ molecules and orthorhombic S₈.", "No moments survive from a start with parallel spins.", "The band gap is indirect, from a point near k = (0, 0, 0.33) to Γ. The least direct gap lies at Γ. Here k is in the reciprocal axes of the conventional cell."], "on_the_method": {"known_error": "On compounds with a large volume per atom in our tests, it missed measured formation enthalpies by 0.06 eV per atom and volumes by 1.7% on average. Its competing phases and elements may have used any of our builds. Put on one zero, their energies agreed within 0.13 meV per atom in nine of ten, but about one magnetic run in fifty ended in another state."}}, "run_times": {"relaxation_and_ground_state": ["The learned potential PET-MAD, first guess at the structure, which DFT may not use (16 atoms): 20 s on 4 vCPUs (Intel Xeon).", "r²SCAN+rVV10 single point, 2 runs (16 atoms, 24 k-points, spin-polarised): 14 to 15 s each on 4 vCPUs (AMD EPYC).", "r²SCAN+rVV10 single point (16 atoms, 100 k-points): 12 s on 16 vCPUs (Intel Xeon).", "r²SCAN+rVV10 relaxation (16 atoms, 24 k-points, 7 steps): 12 s on 16 vCPUs (Intel Xeon).", "r²SCAN+rVV10 relaxation, 2 runs (16 atoms): 16 s (12 k-points, 7 steps) and 21 s (16 k-points, 2 steps) on 4 vCPUs.", "r²SCAN+rVV10 single point with band energies (16 atoms, 24 k-points, bands at 47 k-points): 31 s on 16 vCPUs (Intel Xeon).", "r²SCAN+rVV10 single point with band energies (16 atoms, 24 k-points, bands at 11 k-points): 7 s on 4 vCPUs (AMD EPYC).", "Together these used 21 vCPU-minutes."]}}